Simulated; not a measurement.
{"formula": "C17H13FO2", "space_group": "P-1", "property": "band gap under pressure", "method": {"name": "r²SCAN+rVV10, from cells of slightly less and more volume with the shape and atoms relaxed, at 0 K", "program": "dft", "known_error": "In our tests of r²SCAN on nine mostly stiff crystals without moments, the gap's dE/d ln V was on average 1.0 eV from the measured one and its dE/dP 7 meV per GPa, though a soft crystal's error per GPa can be many times that."}, "notes": ["Its molecules, chains or layers are only weakly bound to one another, so the modulus, and any slope per GPa, is rough.", "The remaining notes are on the crystal's structure and ground state.", "In a crystal of molecules, the gap in r²SCAN+rVV10 was typically 35 to 45% narrower than by G₀W₀ in our tests."], "structure": {"cell": {"a": 6.564, "b": 7.825, "c": 12.097, "alpha": 84.03, "beta": 80.85, "gamma": 81.72}, "sites": [["C", "2i", 0.0132, 0.4885, 0.2787], ["C", "2i", 0.0428, 0.7501, 0.8361], ["C", "2i", 0.0805, 0.7153, 0.3888], ["C", "2i", 0.0865, 0.3753, 0.1913], ["C", "2i", 0.0889, 0.747, 0.9454], ["C", "2i", 0.1149, 0.8776, 0.7555], ["C", "2i", 0.1189, 0.2799, 0.5528], ["C", "2i", 0.149, 0.604, 0.3019], ["C", "2i", 0.1885, 0.5039, 0.6591], ["C", "2i", 0.2065, 0.8654, 0.9739], ["C", "2i", 0.2298, -0.0012, 0.783], ["C", "2i", 0.254, 0.3895, 0.5776], ["C", "2i", 0.2742, 0.9889, 0.8916], ["C", "2i", 0.2818, 0.3832, 0.1301], ["C", "2i", 0.3479, 0.6072, 0.2373], ["C", "2i", 0.3638, 0.1707, 0.4002], ["C", "2i", 0.412, 0.4993, 0.1526], ["H", "2i", 0.0327, 0.6501, 1.0093], ["H", "2i", 0.0762, 0.8836, 0.6712], ["H", "2i", 0.1444, 0.8999, 0.4643], ["H", "2i", 0.2421, 0.8637, 0.0584], ["H", "2i", 0.2817, 0.1014, 0.7224], ["H", "2i", 0.2956, 0.586, 0.6779], ["H", "2i", 0.3365, 0.2957, 0.0647], ["H", "2i", 0.3679, 0.3018, 0.36], ["H", "2i", 0.3668, 0.0805, 0.3375], ["H", "2i", 0.4121, 0.3818, 0.5341], ["H", "2i", 0.4477, 0.6962, 0.2552], ["H", "2i", 0.4352, 0.4986, 0.8967], ["H", "2i", 0.4969, 0.1337, 0.4457], ["O", "2i", 0.1721, 0.1598, 0.4747], ["O", "2i", 0.2157, 0.8182, 0.4115], ["F", "2i", 0.3846, 0.1081, 0.918]], "relaxed_in": "r²SCAN+rVV10", "starting_structure": "a measured one from the Crystallography Open Database"}, "values": {"gap_slope_with_pressure_meV_per_GPa": -119, "gap_slope_with_log_volume_eV": 1.49, "least_direct_gap_slope_with_log_volume_eV": 1.24, "hydrostatic_bulk_modulus_GPa": 12.5}, "ground_state": {"method": "r²SCAN+rVV10", "program": "dft", "energy_above_hull_meV_per_atom": 211, "band_gap_eV": 2.7, "magnetic_order": "none"}, "notes_on_the_results": {"notes": ["With 2% less and more volume (steps of 0.02 in ln V), and the shape and atoms relaxed, the pressure changes by +0.27 and −0.23 GPa, which is a bulk modulus of 12.5 GPa. Each 1% of volume changes a by 0.41%, b by 0.29% and c by 0.24%, and the angles too.", "The r²SCAN+rVV10 gap changes by −31 meV when squeezed and by +29 meV when stretched, so dE/d ln V is 1.49 eV and dE/dP is −119.4 meV per GPa.", "The least direct gap changes by −26 meV when squeezed and by +24 meV when stretched, so its dE/d ln V is 1.24 eV and its dE/dP is −98.9 meV per GPa."]}, "run_times": {"this_property": ["r²SCAN+rVV10 relaxation in a fixed cell, 11 runs (66 atoms, 72 k-points): from 42 s (1 step) to 3.2 min (9 steps) on 16 vCPUs, summing to 20 min.", "r²SCAN+rVV10 single point with band energies, 3 runs (66 atoms, 18 k-points, bands at 50 k-points): 26 to 79 s each on 16 vCPUs (Intel Xeon), summing to 2.2 min.", "Together these used 6.0 vCPU-hours."]}}